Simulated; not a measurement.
{"formula": "TiF4", "space_group": "C2/c", "property": "effective masses", "method": {"name": "r²SCAN+rVV10 without spin–orbit coupling or phonons, as the bare bands' conductivity masses, averaged over each edge's carriers at 300 K", "program": "The DFT code and BoltzTraP2 26.3.1"}, "notes": ["A carrier's mass is the harmonic mean over directions.", "The distance to the next band is the least at one k-point, among the states within 0.1 eV of the edge.", "Values are capped at 50 mₑ. A heavier mass is only rough, and the interpolation's noise can make it far too light.", "Coordinates of k are in the reciprocal axes of the conventional cell.", "The remaining notes are on the crystal's structure and ground state.", "The gap of a halide in r²SCAN+rVV10 is typically 25 to 35% too narrow, by our tests."], "caution": "Some of these results are doubtful; see the notes after them.", "structure": {"cell": {"a": 9.143, "b": 5.706, "c": 4.884, "beta": 90.27}, "sites": [["Ti", "4e", 0, 0.1808, 0.25], ["F", "8f", 0.1083, 0.1017, 0.5669], ["F", "8f", 0.1248, 0.3734, 0.1039]], "relaxed_in": "r²SCAN+rVV10", "starting_structure": "a calculated one from the Open Quantum Materials Database"}, "values": {"electron_mass_mₑ": 24, "electron_masses_by_direction_mₑ": {"along c": 10, "along b": "over 50", "along a": "over 50"}, "electron_density_of_states_mass_mₑ": 36, "effective_density_of_conduction_states_at_300_K_per_cm3": 5.4e+21, "conduction_bottom_at": "near k = (0.83, 0.3, 0.23)", "distance_to_the_next_conduction_band_eV": 0.0, "hole_mass_mₑ": 4.9, "hole_masses_by_direction_mₑ": {"at 4° from [10−1]": 3.3, "along b": 3.5, "at 24° from the normal to the ab plane": 39}, "hole_density_of_states_mass_mₑ": 8.3, "effective_density_of_valence_states_at_300_K_per_cm3": 6e+20, "valence_top_at": "Γ", "distance_to_the_next_valence_band_eV": 0.0}, "ground_state": {"method": "r²SCAN+rVV10", "program": "dft", "energy_above_hull_meV_per_atom": 28, "magnetic_order": "none"}, "notes_on_the_results": {"notes": ["Electrons, whose edge lies at a point near k = (0.83, 0.3, 0.23): 10.5 mₑ along c, 52 along b and 100 along a, with a harmonic mean of 24.1. Their density-of-states mass, with all bands and valleys, is 35.7 mₑ. At the edge's own wavevector, the next band lies 0.12 eV higher. Among the states within 0.1 eV of the edge, that vertical distance falls to zero.", "The remaining notes are on the crystal's structure and ground state.", "The crystal lies 28 meV per atom above another structure of this formula, one from our own calculations in space group P-42_1m.", "Another structure of this formula, one from the Materials Project in space group Pnma, lies 19 meV per atom below the crystal."], "on_the_method": {"known_error": "We have no test on bands as narrow as its electrons' and holes', whose masses depend strongly on the functional, and whose real carriers often hop as small polarons."}}, "run_times": {"this_property": ["r²SCAN+rVV10 single point with band energies, 4 runs (10 atoms, 72 k-points): from 4 s (bands at 117 k-points) to 12 s (bands at 320 k-points) on 16 vCPUs (Intel Xeon), summing to 29 s.", "r²SCAN+rVV10 single point with band energies, 2 runs (10 atoms, 72 k-points): 4 s (bands at 1 k-point) and 6 s (bands at 77 k-points) on 4 vCPUs (Intel Xeon).", "BoltzTraP2, band interpolation and Boltzmann transport (10 atoms, 12 bands, 458 irreducible k-points): 11 s on 4 vCPUs (AMD EPYC).", "Together these used 9.1 vCPU-minutes."]}}